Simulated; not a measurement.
{"step": "HCO* → CO* + H*", "face": "Ir(111)", "about": "Part of a network of reactions for the thermal atomic layer deposition of Ir on itself. The slab was cut from the crystal at rev-vdW-DF2's lattice (a = 3.859 Å), and is 11.1 Å thick, with its lowest 67% of atoms held. In rev-vdW-DF2's tests of this slab with Cl, CO and an adatom, a finer k-mesh than the energies' moved an energy of adsorption by up to 0.02 eV (1.0%), a wider cell (where the site was the same) by 0.05 eV (2.3%), and more held layers by 0.06 eV (2.9%), where the percentages are of those energies' mean size.", "method": "Plane-wave PAW DFT in our DFT code. rev-vdW-DF2 made the structures and vibrations, from starts that learned potentials proposed, and r²SCAN+rVV10, optB88-vdW and RPBE are single points on those structures. optB88-vdW is close kin to rev-vdW-DF2, so their agreement shows little, and RPBE has no dispersion, so it binds large fragments too weakly. A star marks what is adsorbed. Each fragment is alone in its cell on a clean face, where a film that grows is crowded and rough. Energies are electronic, with no zero-point energy unless they say so. The slab is Ir96, with its lowest 64 atoms held, in a cell of 1.03 nm² by 27.5 Å, with a dipole correction. Its k-mesh is 2×2 shifted for structures and 3×3 shifted for energies, which are extrapolated from a Gaussian smearing of 0.2 eV. Each energy had a search for lower electronic states. rev-vdW-DF2's also tested for a magnet, and the other methods have spin only where it found one. Wavenumbers are with the slab held still, so by the reduced mass the stretch of a bond to one of its atoms is too low, by up to about half where that atom is much the lighter. Reactants and products are each at their lowest found, and apart, from runs that aren't among those timed here. Atoms count as bonded within 1.22 times the sum of their covalent radii plus 0.1 Å, and hollows of different stacking aren't told apart.", "search": "The learned potential PET-MAD began 18 scans and 40 guesses with the bonds half made, and refined the lowest, which it also tried at 24 other places. DFT tried 3 of the lowest paths, and a lower one may exist. Moves between sites and conformers are taken to be faster than the step. One calculator jumped between all these structures, which is the likely cause of any warning on its trajectory's energy.", "known_errors": ["Against 15 barriers of small molecules on Ru, Rh, Ir and NiAl, derived from measurements (three are those of functionals that match molecular beams, one of them RPBE), the mean absolute error was 0.41 eV (46% of the mean size) in rev-vdW-DF2, 0.50 (55%) in r²SCAN+rVV10, 0.35 (39%) in optB88-vdW and 0.16 (18%) in RPBE. On average rev-vdW-DF2 put the 7 from the gas 0.56 eV (77%) too low, the 5 splittings on the surface 0.29 eV (31%) too low and the 3 recombinations 0.28 eV (22%) too high. In rev-vdW-DF2, 29 differences between them of over 0.2 eV (0.87 on average) were 58% off, and 86% had the right sign. So rev-vdW-DF2 missed our pass mark (0.2 eV and 25%, with differences under 50% off and 85% right in sign). RPBE met it. Trends between faces are barely tested. No measured case had a halogen, a precursor or a large ligand, or was on Mo or a silicide.", "A random 162 steps were searched again on PET-MAD alone, about three times as hard and from another seed. In rev-vdW-DF2 its top was over 0.1 eV lower (about 14% of a typical barrier) in 24, and that much higher in 11. Only 10 of the lower ones were converged saddles that lead to the products, and those were at most 0.5 eV lower.", "As a test of the program alone, VASP made r²SCAN+rVV10 single points on the same structures for 1099 steps of smaller fragments without spin. Its barriers differed from our DFT code's by a mean 0.004 eV (0.6% of their mean size), and by at most 0.03."], "outcome": "The top is a saddle that was converged on DFT's forces, with a negative curvature along its mode. DFT relaxations from its two sides gave the structures before and after it. Those could stop at 0.05 eV/Å, so either may be a shelf and no true minimum.", "top_above_the_reactants_eV": {"rev-vdW-DF2": 0.51, "r²SCAN+rVV10": 0.61, "optB88-vdW": 0.5, "RPBE": 0.36, "range": "0.25 eV, 51% of their mean size (0.11 eV without RPBE)"}, "reaction_energy_eV": {"rev-vdW-DF2": -1.07, "r²SCAN+rVV10": -1.16, "optB88-vdW": -1.07, "RPBE": -1.24, "range": "0.17 eV, 15% of their mean size (0.09 eV without RPBE)", "signs": "agree"}, "rates": {"about": "By transition-state theory, at kT/h over the highest in free energy of the top and the two sides, with no tunnelling, diffusion or count of equivalent paths. Where two fragments meet, a constant is per site, and is to be multiplied by both coverages. The adsorbate's atoms vibrate harmonically on a rigid slab, with imaginary modes and those under 50 cm⁻¹ raised to that, which understates the entropy of what is loosely bound.", "°C": [200, 300, 400], "forward": {"rev-vdW-DF2_zero_point_change_to_the_top_eV": -0.09, "rev-vdW-DF2_prefactor_over_the_top_at_300_°C_per_s": "2.1e+13", "log10_rate_constant_per_s": {"rev-vdW-DF2": [8.8, 9.6, 10.2], "r²SCAN+rVV10": [7.7, 8.8, 9.5], "optB88-vdW": [8.9, 9.7, 10.3], "RPBE": [10.3, 10.9, 11.3], "range": [2.6, 2.1, 1.8], "range_without_RPBE": [1.2, 0.9, 0.8]}}, "backward": {"rev-vdW-DF2_zero_point_change_to_the_top_eV": 0.0, "rev-vdW-DF2_prefactor_over_the_top_at_300_°C_per_s": "2.4e+12", "log10_rate_constant_per_s": {"rev-vdW-DF2": [-4.5, -1.5, 0.5], "r²SCAN+rVV10": [-6.5, -3.2, -0.9], "optB88-vdW": [-4.3, -1.4, 0.6], "RPBE": [-4.8, -1.8, 0.3], "range": [2.2, 1.8, 1.5], "range_without_RPBE": [2.2, 1.8, 1.5]}}}, "in_rev-vdW-DF2": {"apart": {"HCO*": "C to 1 Ir; O to 1 Ir", "CO*": "C to 1 Ir", "H*": "H to 1 Ir"}, "along_the_path": {"before": {"eV_against_the_top_on_the_structures_mesh": -0.52, "parting_C1–H2_Å": 1.11, "bonded": "C to 1 Ir; O to 1 Ir"}, "top": {"eV_against_the_top_on_the_structures_mesh": 0.0, "parting_C1–H2_Å": 1.18, "bonded": "C to 1 Ir"}, "after": {"eV_against_the_top_on_the_structures_mesh": -1.54, "parting_C1–H2_Å": 2.96, "bonded": "C to 1 Ir; H to 1 Ir"}}, "at_the_top": {"bonds_to_the_slab_Å": {"C1–Ir(s)": [2.01]}, "own_bonds_Å": {"C1–H2": 1.18, "C1–O3": 1.19}, "bader_charge_e": -0.12, "bader_charges_e": {"C1": 0.86, "H2": 0.04, "O3": -1.03}, "work_function_eV": {"clean": 5.75, "with_it": 5.95}, "d_band_centre_of_the_bonded_atoms_when_clean_eV": -2.13, "largest_move_of_a_slab_atom_Å": 0.13, "wavenumbers_cm-1": "147i 40 234 271 369 760 1082 1739 1984", "structure_Å": "C1 0.00 0.00 2.06; H2 -0.57 1.03 2.06; O3 0.28 -0.53 3.09; Ir(s) 0.28 -0.48 0.13"}}, "run_times": ["a search for a fragment's poses with the learned potential PET-MAD (99 atoms): 181 s on 16 vCPUs (AMD EPYC).", "a search for a step's saddles with the learned potential PET-MAD (99 atoms): 1,010 s on 16 vCPUs (AMD EPYC).", "rev-vdW-DF2 search for a saddle and its ends in our DFT code, with the learned potential PET-MAD choosing the steps (99 atoms): 1,036 s on 16 vCPUs (AMD EPYC).", "rev-vdW-DF2 relaxation of a slab in our DFT code (96 atoms): 58 s on 16 vCPUs (AMD EPYC).", "rev-vdW-DF2 single point on a slab in our DFT code, with a search for lower electronic states, 3 runs (96 to 99 atoms): 30 to 457 s each on 16 vCPUs (AMD EPYC).", "r²SCAN+rVV10 single point on a slab in our DFT code, with a search for lower electronic states, 2 runs (96 to 99 atoms): 202 to 206 s each on 16 vCPUs (AMD EPYC).", "optB88-vdW single point on a slab in our DFT code, with a search for lower electronic states, 2 runs (96 to 99 atoms): 52 to 67 s each on 16 vCPUs (AMD EPYC).", "RPBE single point on a slab in our DFT code, with a search for lower electronic states, 2 runs (96 to 99 atoms): 39 to 44 s each on 16 vCPUs (AMD EPYC).", "rev-vdW-DF2 force constants of an adsorbate by finite differences in our DFT code (99 atoms): 466 s on 16 vCPUs (AMD EPYC)."]}